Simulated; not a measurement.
{"formula": "Cu2MgSiSe4", "space_group": "Pmn2_1", "property": "vacancy", "of": {"defect": "Se vacancy", "site": ["Se", "2a", 0, 0.6967, 0.344], "charge": 0}, "method": {"name": "r²SCAN supercell, relaxed in a fixed cell", "program": "dft", "known_error": "In 25 pure metals the vacancy's energy was 0.3 eV from the measured one on average and up to 1.1 eV off, and five vacancies other than O's in compounds with a gap were 0.2 to 1.1 eV too low; no alloy or metallic compound was checked, and of magnetic compounds only two oxides, whose O vacancies were 0.3 and 0.9 eV too high."}, "notes": ["It is in a supercell of 64 atoms that repeats every 12.3 Å.", "In the compound the chemical potential of Se is at most its element's, and wherever it is lower, the vacancy costs less by as much.", "Only the neutral defect was calculated, though in a crystal with a gap a charged one may cost less.", "An element's sites are numbered in the order in which the structure lists them.", "The remaining notes are on the crystal's structure and ground state.", "r²SCAN puts Cu's and Ag's filled d levels too high, so such a compound's gap is typically 0.6 to 1.1 eV too narrow, and can close."], "structure": {"cell": {"a": 7.955, "b": 6.782, "c": 6.514}, "sites": [["Cu", "4b", 0.2474, 0.177, 0], ["Mg", "2a", 0, 0.3461, 0.4889], ["Si", "2a", 0, 0.6764, 0.9913], ["Se", "2a", 0, 0.3533, 0.8868], ["Se", "2a", 0, 0.6967, 0.344], ["Se", "4b", 0.2315, 0.8409, 0.8678]], "relaxed_in": "r²SCAN", "starting_structure": "a measured one from the Crystallography Open Database"}, "values": {"formation_energy_with_its_atom_put_in_its_element_eV": 2.91, "the_same_with_no_atom_moved_eV": 3.81, "element_as": "trigonal Se (space group P3_121)", "change_of_net_moment_muB": 0.0}, "ground_state": {"method": "r²SCAN", "program": "dft", "energy_above_hull_meV_per_atom": 14, "magnetic_order": "none"}, "notes_on_the_results": {"notes": ["Of the sites that DFT relaxed, the cheapest is Se2.", "Relaxing moves the nearest atoms: 1 Si by 0.28 Å inwards; 2 Cu by between 0.93 Å inwards and 0.49 Å outwards; 1 Mg by 0.36 Å inwards. That counts only the distance from the site, and the whole move is up to 1.42 Å. The distances that shorten by 0.4 Å or more, to under 3.6 Å, are 1 Cu–Si from 4.00 to 2.30 Å, 1 Cu–Mg from 3.81 to 2.82 Å, 1 Cu–Se from 4.12 to 3.11 Å, 1 Cu–Mg from 4.03 to 3.42 Å and 1 Mg–Si from 3.94 to 3.38 Å.", "The crystal's gap in r²SCAN is 1.34 eV, and the vacancy leaves no level deep in it, and no free electrons or holes. Its filled levels lie in the valence band or near it, so any electrons that it frees lie that low, which doesn't rule out a deep donor.", "A learned potential (PET-OMat) gave DFT its first guesses. It also pushed the atoms around this vacancy to look for other minima, and found two low ones. One of those led DFT to the form that counts. Such a search can miss a still lower one. Also relaxed: Se1 from its first guess, 0.02 eV higher (its largest move is Cu's 0.60 Å and its shortest new contact is Mg–Si at 2.96 Å); Se2 from its first guess, 0.05 eV higher (its largest move is Mg's 0.62 Å and its shortest new contact is Mg–Si at 2.93 Å); Se2 from another pushed guess, 0.11 eV higher (its largest move is Cu's 1.27 Å and its shortest new contact is Cu–Si at 2.45 Å); Se3 from a pushed guess, 0.11 eV higher; Se1 from a pushed guess, 0.15 eV higher; Se3 from its first guess, 0.20 eV higher; Se1 from another pushed guess, 0.31 eV higher; Se3 from another pushed guess, 0.47 eV higher."]}, "run_times": {"this_property": ["The learned potential PET-OMat, relaxations of a supercell with a vacancy (63 atoms, 3 defect positions): 72 s on 16 vCPUs (Intel Xeon).", "r²SCAN relaxation in a fixed cell, 15 runs (63 atoms, 4 k-points): from 65 s (5 steps) to 3.9 min (6 steps) on 4 vCPUs, summing to 30 min.", "r²SCAN relaxation in a fixed cell, 2 runs (4 k-points, 5 steps): 27 s (64 atoms) and 28 s (63 atoms) on 16 vCPUs (AMD EPYC).", "r²SCAN single point, 37 runs: from 8 s (16 atoms, 16 k-points) to 8.9 min (63 atoms, 4 k-points, spin-polarised) on 4 vCPUs, summing to 87 min.", "r²SCAN single point, 5 runs (63 atoms): from 28 s (4 k-points, spin-polarised) to 57 s (16 k-points) on 16 vCPUs (AMD EPYC), summing to 3.2 min.", "r²SCAN single point (63 atoms, 16 k-points): 4 s on one H100 GPU.", "Together these used 9.3 vCPU-hours and 4 s of an H100.", "Its runs, timed or not, include those on the perfect crystal, but not any shared ones behind its element's energy."]}}